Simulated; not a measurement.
{"formula": "Rb2Pa2PuSe6", "space_group": "C2/m", "property": "band gap", "method": {"name": "HSE06, without phonons or spin–orbit coupling", "program": "dft", "known_error": "We have no test on such magnets, and in our tests on four magnetic dioxides of actinides HSE06 missed the measured gap by 0.3 eV on average."}, "notes": ["The least direct gap is taken within one spin.", "HSE06 with spin–orbit coupling isn't set up here for magnets.", "Spin–orbit coupling, which is left out, splits a partly filled f shell, and may change this gap markedly.", "Coordinates of k are in the reciprocal axes of the conventional cell.", "The remaining notes are on the crystal's structure and ground state.", "Few compounds of Pa have been made, so a missing competing phase is likelier than usual.", "A partly filled 5f shell has several states in r²SCAN, and a calculation can end in one that is up to 0.1 eV per atom above the lowest, with another gap and another ranking of the magnetic orders.", "The ground state's moments on protactinium and plutonium are the spins alone, without the orbital moments that spin–orbit coupling brings. The real moments on protactinium and plutonium, and their order, may be quite different, or they may vanish.", "r²SCAN puts the filled 5f levels of protactinium and plutonium too high and the empty ones too low, which can close a gap, and then makes its magnetic order unreliable.", "r²SCAN+rVV10 can give a metal moments that are too large, or that the real one lacks, and can choose the wrong order."], "caution": "The crystal's structure or ground state is in some doubt; see the notes after the results.", "structure": {"cell": {"a": 7.348, "b": 12.763, "c": 8.374, "beta": 106.58}, "sites": [["Rb", "4g", 0, 0.1642, 0], ["Pa", "4h", 0, 0.3342, 0.5], ["Pu", "2c", 0, 0, 0.5], ["Se", "4i", 0.2774, 0, 0.3018], ["Se", "8j", 0.2342, 0.1714, 0.6966]], "relaxed_in": "r²SCAN+rVV10", "starting_structure": "a calculated one from the Alexandria database"}, "values": {"band_gap_eV": 0.54, "gap_type": "indirect, but nearly direct", "valence_top_at": "zone-boundary point k = (0.5, 0.5, 0)", "conduction_bottom_at": "zone-boundary point k = (0, 1, 0)", "least_direct_gap_eV": 0.56, "least_direct_gap_at": "zone-boundary point k = (0.5, 0.5, −0.5)", "band_gap_with_spin_orbit_eV": null}, "ground_state": {"method": "r²SCAN+rVV10", "program": "dft", "energy_above_hull_meV_per_atom": 26, "band_gap_eV": 0.0, "band_gap_with_spin_orbit_eV": 0.0, "magnetic_order": "ferromagnetic", "kind_of_order_is_decided_in_this_method": false}, "notes_on_the_results": {"notes": ["Both edges belong to the majority spin.", "HSE06 was started in more than one way, since it can stay in whichever state of an open shell it begins with.", "The run that is given began from a filling of the orbitals that a search in PBEsol+U had found, with a U on the d or f orbitals in its semilocal first stage alone.", "It ends 19 meV per atom below the state that HSE06 reaches from r²SCAN+rVV10's moments alone, on the same structure.", "The structure was relaxed as a metal's, since r²SCAN+rVV10 leaves it no gap.", "The remaining notes are on the crystal's structure and ground state.", "The magnetic order is undecided, since the lowest states are too close to rank with confidence.", "Spin–orbit coupling takes the ground state's density of states at the Fermi level from 0.37 to 0.48 per eV per atom."]}, "run_times": {"this_property": ["HSE06 single point with band energies, 2 runs (11 atoms, 45 k-points, bands at 7 k-points, spin-polarised): 28 to 74 min each on 16 vCPUs (Intel Xeon).", "HSE06 single point with band energies (11 atoms, 45 k-points, bands at 7 k-points, spin-polarised): 7.2 min on 32 vCPUs (Intel Xeon).", "PBEsol+U single point, 2 runs (11 atoms, 8 k-points, spin-polarised): 31 s to 3.3 min each on 4 vCPUs (Intel Xeon).", "PBEsol+U search for the lowest filling of the orbitals (11 atoms, 8 k-points, spin-polarised, light settings): 65 s on 4 vCPUs (Intel Xeon).", "Together these used 31 vCPU-hours."]}}